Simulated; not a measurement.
{"formula": "Au2ZnIn", "space_group": "P2_1/m", "property": "Bader charges", "method": {"name": "r²SCAN, with Bader's analysis of the density", "program": "our DFT code", "known_error": "In our tests on over 100 crystals, our DFT code's and VASP's mean charges of an element differed by 0.01 e in the median, and by about 0.3 e at most, in perchlorates, where our DFT code's match a calculation with all the electrons."}, "notes": ["Sites are numbered by element in the order of the structure's list, and are given only where an element's atoms differ by 0.05 e or more.", "A Bader charge is not an oxidation state: in a salt it's usually smaller, and in an alloy it also counts how the atoms share the space.", "Our own script averages the atoms' charges, and gives any maximum of the density on a bond between two like atoms of a non-metal or metalloid to those atoms.", "Electrons between the atoms, as in an electride, count as an atom's unless the density has a maximum there.", "The values leave out spin–orbit coupling."], "values": {"mean_charges_e": {"Au": -0.65, "Zn": 0.53, "In": 0.77}, "charges_of_unlike_sites_e": {"Au1": -0.52, "Au2": -0.78}, "mean_basin_volumes_Å3": {"Au": 22.2, "Zn": 12.4, "In": 18.6}}, "structure": {"cell": {"a": 5.542, "b": 3.871, "c": 7.419, "beta": 108.86}, "sites": [["Au", "2e", 0.0659, 0.25, 0.3753], ["Au", "2e", 0.6787, 0.25, 0.801], ["Zn", "2e", 0.6068, 0.25, 0.4126], ["In", "2e", 0.2317, 0.25, 0.8992]], "relaxed_in": "r²SCAN", "starting_structure": "a calculated one from the Alexandria database"}, "ground_state": {"method": "r²SCAN", "program": "our DFT code", "energy_above_hull_meV_per_atom": 61, "magnetic_order": "none"}, "run_times": {"this_property": ["Our DFT code, r²SCAN single point with Bader charges (8 atoms, 616 k-points): 25 s on 16 vCPUs (Intel Xeon)."]}}